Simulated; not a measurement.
{"formula": "Ag4Al7", "space_group": "C2/m", "property": "orbital make-up of the electronic states", "method": {"name": "r²SCAN, with Löwdin's projections of the states", "program": "our DFT code", "known_error": "In our tests on 61 crystals, our DFT code and VASP agreed within 0.05 eV on a centre and 1 point on a share nine times in ten, but another choice of orbitals often changes a share by 10 to 60% of itself, and typically moves a centre by 0.1 eV, or by 0.3 for an early metal's d and 0.7 for a metal's p."}, "notes": ["Our DFT code projects the states on free atoms' orbitals, made orthogonal by Löwdin's method, and our own script averages over energy, so counts and shares are approximate.", "A shell's centre is the mean energy of the middle 80% of its filled states, over all its element's atoms, and its marks are the means around their 10% and 90% points. Its count includes its share of the bonds, so a formally empty shell has one too.", "Energies are from the Fermi level, and states are counted down to −12 eV, or −17 for Al 3p. A shell may have gaps between its marks, so its centre is a mean and needn't be a level. Weight in a distant band can pull a mark far out, and the centre too.", "Densities of states are of both spins, and are converged to about 5%, except beside narrow peaks and in dips. Those at the Fermi level are averaged over about 0.1 eV, so beside a steep edge they take in its tail.", "The rest of the states lies in shells that aren't named, such as most elements' outer s, or in no orbital, as between the atoms. Most metals' empty p shells aren't projected on, so their neighbours' counts and shares take in part of that weight."], "values": {"filled_shells": {"Ag 4d": {"electrons_per_atom": 9.8, "centre_eV": -5.71, "lower_mark_eV": -6.9, "upper_mark_eV": -4.3}, "Al 3p": {"electrons_per_atom": 2.2, "centre_eV": -4.34, "lower_mark_eV": -8.6, "upper_mark_eV": -0.9}}, "states_at_the_fermi_level_per_eV_per_atom": 0.3, "mean_states_per_eV_per_atom_in_ranges_from_the_fermi_level": {"−1.5 to 0 eV": 0.31, "−0.3 to 0 eV": 0.29, "0 to 0.3 eV": 0.29, "0 to 1.5 eV": 0.3}, "shares_at_the_fermi_level_percent": {"Al 3p": 54, "Ag 4d": 7, "the rest": 39}, "states_at_the_fermi_level_per_eV_per_atom_of_its_element": {"Ag 4d": 0.056, "Al 3p": 0.26}}, "structure": {"cell": {"a": 18.557, "b": 2.901, "c": 6.851, "beta": 103.31}, "sites": [["Ag", "4i", 0.2767, 0, 0.1946], ["Ag", "4i", 0.3677, 0, 0.9056], ["Al", "2a", 0, 0, 0], ["Al", "4i", 0.0902, 0, 0.7284], ["Al", "4i", 0.1817, 0, 0.4511], ["Al", "4i", 0.4552, 0, 0.6334]], "relaxed_in": "r²SCAN", "starting_structure": "a calculated one from the Alexandria database"}, "ground_state": {"method": "r²SCAN", "program": "our DFT code", "energy_above_hull_meV_per_atom": 17, "magnetic_order": "none"}, "notes_on_the_results": {"notes": ["Within 1.5 eV of the Fermi level the density of states, per eV and atom and averaged over about 0.1 eV, is highest (0.41) at the upper end of that range. Within 1.5 eV of the Fermi level it is lowest (0.26) at +0.45 eV."]}, "run_times": {"this_property": ["Our DFT code, r²SCAN single point with density of states (11 atoms, 864 k-points, 5,290-point k-mesh for the density of states): 49 s on 16 vCPUs (AMD EPYC)."]}}